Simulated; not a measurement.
{"formula": "BaLaCoO4", "space_group": "Cm", "property": "relaxed structure and formation energy", "method": {"name": "r²SCAN+U (U = 2.3 eV on Co)", "program": "dft", "known_error": "On oxides and halides with a U in our tests, it missed measured formation enthalpies by 0.03 eV per atom and volumes by 1% on average. Its competing phases and elements may have used any of our builds. Put on one zero, their energies agreed within 0.13 meV per atom in nine of ten, but about one magnetic run in fifty ended in another state."}, "notes": ["A learned potential took the relaxation's first steps, and DFT finished it. No distortion of lower symmetry was looked for, except any that an order of spins or orbitals brings, so the crystal may be unstable against one.", "The hull is built from a list of measured and predicted phases of these elements, in the same method. Most of those were relaxed by a learned potential and then loosely by DFT, which in a few left the potential's cell as it was.", "The energies of the metals with a U, and of O₂, F₂ and Cl₂, each have a shift that is fitted to measured formation enthalpies.", "The states at the Fermi level are averaged over about 0.1 eV.", "A label such as O1 counts that element's sites, in the structure's order.", "The formation energy is relative to bcc Ba, double hcp La, Co's fitted energy and O₂'s fitted energy.", "r²SCAN+U can choose the wrong magnetic order, or give one to a crystal that really has none.", "With a U, an order of the d orbitals can distort a crystal far more than it really does."], "caution": "Some of these results are doubtful; see the notes after them.", "values": {"formation_energy_eV_per_atom": -2.636, "energy_above_hull_meV_per_atom": 54, "band_gap_eV": 0.0, "states_at_fermi_level_per_eV_per_atom": 0.12, "unenhanced_sommerfeld_coefficient_mJ_per_K2_per_mol_of_atoms": 0.28, "density_g_per_cm3": 6.74, "volume_Å3_per_atom": 14.05, "magnetic_order": "ferromagnetic", "kind_of_order_is_decided_in_this_method": false, "net_moment_μB_per_formula_unit": 2.0, "dimensions_of_bonding": 3, "is_polar": true, "nearest_neighbours_Å": {"Co–O": 1.96, "La–O": 2.41, "Ba–O": 2.56}, "neighbours": {"Ba": "9 O at 2.56 to 2.82 Å", "La": "9 O at 2.41 to 2.82 Å", "Co": "6 O at 1.96 to 2.23 Å [CoO₆ octahedron, uneven bonds, angles 86 to 94°]", "O1": "1 Co at 2.23 Å, 1 La at 2.41 Å and 4 Ba (3 at 2.79 and 1 at 2.82 Å)", "O2": "1 Co at 2.01 Å, 1 Ba at 2.56 Å and 4 La (1 at 2.75, 2 at 2.78 and 1 at 2.82 Å)", "O3": "2 Co at 1.96 and 1.97 Å (172° apart), 2 La at 2.53 and 2.56 Å and 2 Ba at 2.77 and 2.79 Å"}, "shortest_distances_of_other_pairs_Å": {"La–Co": 3.27, "Ba–Co": 3.31, "Ba–La": 3.61, "Ba–Ba": 3.92, "La–La": 3.92, "Co–Co": 3.92}, "lowest_mixture_of_other_formulas": [{"formula": "Ba6La2Co4O15", "space_group": "Cc", "share_of_atoms": 0.643, "formation_energy_eV_per_atom": -2.52, "structure_is_from": "the Materials Project"}, {"formula": "LaCoO3", "space_group": "R-3c", "share_of_atoms": 0.238, "formation_energy_eV_per_atom": -2.546, "structure_is_from": "the Materials Project"}, {"formula": "La2O3", "space_group": "P-3m1", "share_of_atoms": 0.119, "formation_energy_eV_per_atom": -3.771, "structure_is_from": "the Materials Project"}], "energy_above_that_mixture_meV_per_atom": 39}, "structure": {"cell": {"a": 5.547, "b": 5.532, "c": 6.973, "beta": 113.15}, "sites": [["Ba", "2a", 0, 0, 0], ["La", "2a", 0.2861, 0, 0.5625], ["Co", "2a", 0.6467, 0, 0.2872], ["O", "2a", 0.4727, 0, 0.9388], ["O", "2a", 0.7985, 0, 0.601], ["O", "4b", 0.4059, 0.2498, 0.3081]], "relaxed_in": "r²SCAN+U (U = 2.3 eV on Co)", "before_relaxation": {"source": "a calculated one from the Alexandria database", "space_group": "I4mm", "cell": {"a": 3.919, "c": 13.115}, "sites": [["Ba", "2a", 0, 0, 0], ["La", "2a", 0, 0, 0.283], ["Co", "2a", 0, 0, 0.648], ["O", "2a", 0, 0, 0.4629], ["O", "2a", 0, 0, 0.8015], ["O", "4b", 0, 0.5, 0.1564]]}}, "notes_on_the_results": {"notes": ["The crystal's structure is within 0.1 Å of space group I4mm.", "The crystal's relaxation began in space group I4mm with 7 atoms in the primitive cell, and didn't keep that symmetry.", "Through its 9 O, Ba shares faces with 4 Ba, 1 La and 4 Co, edges with 4 La, and corners with 4 Ba, 4 La and 1 Co. Through its 9 O, La shares faces with 1 Ba, 4 La and 4 Co, edges with 4 Ba, and corners with 4 Ba, 4 La and 1 Co. Through its 6 O, Co shares faces with 4 Ba and 4 La, and corners with 1 Ba, 1 La and 4 Co (Co–O–Co 172°).", "The crystal lies 54 meV per atom above another structure of this formula, one built by analogy with a form of BaLaGaO₄, in space group P2_12_12_1. That structure has a formation energy of −2.690 eV per atom and 15.2 Å³ per atom, and is listed with 28 atoms in its primitive cell. On its own mesh of k-points, that structure's gap is 1.8 eV in r²SCAN+U (a full calculation may find another magnetic order, and a gap that differs by about 1 eV).", "The magnetic order is undecided, since the lowest states are too close to rank with confidence.", "Occupations of the d shells' natural orbitals, out of 1 for each spin, with U = 2.3 eV on Co: Co, majority 1.00 × 3, 0.86, 0.83 and minority 0.99 × 2, 0.21, 0.20, 0.09.", "The electrons with a U may settle in several states, and this is the lowest that a search found in this cell. The orbitals with a U have less symmetry than the starting structure, and the atoms were free to follow.", "Its electrons could fill whole bands, but these overlap the next by at least 1.51 eV.", "The crystal comes out as a metal with its U, which suits insulators: a U favours moments, and an order of charges or orbitals that would open a gap can be missed."]}, "run_times": {"relaxation_and_ground_state": ["The learned potential PET-OMat, first guess at the structure, which DFT may not use (7 atoms): 11 s on 4 vCPUs (AMD EPYC).", "r²SCAN+U single point, 27 runs (7 atoms): from 10 s (60 k-points, spin-polarised, light settings) to 32 s (400 k-points, spin-polarised, light settings) on 4 vCPUs (AMD EPYC), summing to 8.2 min.", "r²SCAN+U single point, 7 runs (spin-polarised, light settings): from 13 s (14 atoms, 144 k-points) to 55 s (28 atoms, 100 k-points) on 16 vCPUs (AMD EPYC), summing to 3.0 min.", "r²SCAN+U search for the lowest filling of the orbitals, 3 runs (7 atoms, spin-polarised, light settings): from 14 s (30 k-points) to 1.7 min (32 k-points) on 4 vCPUs (AMD EPYC), summing to 2.9 min.", "r²SCAN+U relaxation, 8 runs: from 17 s (7 atoms, 484 k-points, 2 steps) to 63 s (7 atoms, 945 k-points, spin-polarised, 6 steps) on 16 vCPUs (AMD EPYC), summing to 4.7 min.", "r²SCAN+U single point (14 atoms, 144 k-points, spin-polarised, light settings): 98 s on 16 vCPUs (AMD EPYC).", "r²SCAN+U single point with band energies, 2 runs (7 atoms, 945 k-points, spin-polarised): 21 s (bands at 37 k-points) and 37 s (bands at 609 k-points) on 16 vCPUs (AMD EPYC).", "Together these used 3.5 vCPU-hours."]}}